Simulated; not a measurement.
{"formula": "Y3Ga5O12", "space_group": "Ia-3d", "property": "the elastic constants, and the bulk, shear and Young's moduli, in HSE06", "method": {"name": "small strains in HSE06, starting from the crystal as relaxed in HSE06", "program": "dft", "run_in": "HSE06", "as_run": ["The DFT code strained the relaxed crystal in HSE06. Its stresses are corrected for a coarse k-mesh by runs of r²SCAN."], "in_general": "The crystal is relaxed in HSE06, with D3 dispersion if its ground state is in HSE06+D3 or has layers, chains or molecules, and strained slightly along each independent direction, in its magnetic order. Each cell's atoms are relaxed on a coarse k-mesh, and r²SCAN's change of stress on a fine one corrects for that, except in magnetic, correlated or nearly gapless insulators. The moduli are Hill's means at 0 K. The DFT code relaxes the crystal and each strained cell's atoms, and gives the stresses. Our own scripts combine them and fit the constants."}, "notes": ["The DFT code strained the relaxed crystal in HSE06. Its stresses are corrected for a coarse k-mesh by runs of r²SCAN."], "values": {"bulk_modulus_in_HSE06_in_GPa": 173, "shear_modulus_in_HSE06_in_GPa": 91, "Young's_modulus_in_HSE06_in_GPa": 232}, "structure": {"cell": {"a": 12.276}, "sites": [["Y", "24c", 0.125, 0, 0.25], ["Ga", "16a", 0, 0, 0], ["Ga", "24d", 0.375, 0, 0.25], ["O", "96h", 0.0273, 0.0551, 0.6502]], "relaxed_in": "HSE06", "starting_structure": "a measured one from the Crystallography Open Database"}, "notes_on_the_results": {"notes": ["Elastic constants in GPa (atoms relaxed under strains of about 1%): C₁₁ = 286, C₁₂ = 117, C₄₄ = 95.3.", "A polycrystal, by Hill's mean: bulk modulus 173 GPa, shear modulus 90.8 GPa, Young's modulus 232 GPa, Poisson's ratio 0.28.", "Held at HSE06's lattice and not its own, and with its atoms relaxed, r²SCAN gives a bulk modulus of 177 GPa and a shear modulus of 90.1 GPa."]}, "run_times": {"this_calculation": ["r²SCAN relaxation in a fixed cell for the elastic constants, 3 runs (80 atoms, 3×3×3 k-mesh): from 92 s (4 steps) to 4.3 min (6 steps) on 16 vCPUs, summing to 8.4 min.", "HSE06 relaxation in a fixed cell for the elastic constants, 2 runs (80 atoms, 2 k-points): 7.2 min (4 steps) and 19 min (7 steps) on 16 vCPUs.", "r²SCAN single point for the elastic constants, 2 runs (80 atoms, 2 k-points): 19 to 20 s each on 4 vCPUs (AMD EPYC).", "r²SCAN single point for the elastic constants, 2 runs (80 atoms, 3×3×3 k-mesh): 15 to 22 s each on 16 vCPUs (AMD EPYC).", "Together these used 9.5 vCPU-hours."]}}